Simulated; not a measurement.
{"formula": "VCoRuRh", "space_group": "Pmmm", "property": "Bader charges", "method": {"name": "r²SCAN, with Bader's analysis of the density", "program": "our DFT code", "known_error": "In our tests on over 100 crystals, our DFT code's and VASP's mean charges of an element differed by 0.01 e in the median, and by about 0.3 e at most, in perchlorates, where our DFT code's match a calculation with all the electrons."}, "notes": ["A Bader charge is not an oxidation state: in a salt it's usually smaller, and in an alloy it also counts how the atoms share the space.", "Our own script averages the atoms' charges, and gives any maximum of the density on a bond between two like atoms of a non-metal or metalloid to those atoms.", "Electrons between the atoms, as in an electride, count as an atom's unless the density has a maximum there.", "The remaining notes are on the crystal's structure and ground state.", "r²SCAN puts the magnetic metals Cr, Fe and Co too low in energy beside many of their compounds, so one that has been made can seem unstable, most of all where that element is among its competing phases.", "r²SCAN can give a metal moments that are too large, or that the real one lacks, and can choose the wrong order."], "structure": {"cell": {"a": 3.545, "b": 3.793, "c": 3.779}, "sites": [["V", "1a", 0, 0, 0], ["Co", "1g", 0, 0.5, 0.5], ["Ru", "1f", 0.5, 0.5, 0], ["Rh", "1d", 0.5, 0, 0.5]], "relaxed_in": "r²SCAN", "starting_structure": "a calculated one from the Alexandria database"}, "values": {"mean_charges_e": {"V": 1.21, "Co": -0.01, "Ru": -0.48, "Rh": -0.72}, "mean_basin_volumes_Å3": {"V": 9.0, "Co": 11.0, "Ru": 15.3, "Rh": 15.4}}, "ground_state": {"method": "r²SCAN", "program": "our DFT code", "energy_above_hull_meV_per_atom": 81, "magnetic_order": "antiferromagnetic"}, "run_times": {"this_property": ["Our DFT code, r²SCAN single point with Bader charges (8 atoms, 2,028 k-points, spin-polarised): 65 s on 16 vCPUs (AMD EPYC)."]}}